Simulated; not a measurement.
{"formula": "NaNd2IrO6", "space_group": "P2_1/c", "property": "band gap and magnetic moments under pressure", "method": {"name": "r²SCAN, from cells of slightly less and more volume with the shape and atoms relaxed, at 0 K", "program": "our DFT code", "known_error": "In our tests of r²SCAN on nine mostly stiff crystals without moments, the gap's dE/d ln V was on average 1.0 eV from the measured one and its dE/dP 7 meV per GPa, though a soft crystal's error per GPa can be many times that, and those tests say nothing of a magnet's slopes; none of those tests used our PAW files with 4f in the core."}, "notes": ["With 4f held in the core, the band edges are those of the other electrons, and the real crystal may have a 4f level between them.", "Spin–orbit coupling is left out. With Ir it can narrow the gap or close it, and change its slope.", "The remaining notes are on the crystal's structure and ground state.", "Nd is calculated as trivalent, with its 4f electrons held in the core, so their moment and levels are left out. Its PAW file is pslibrary's, regenerated with an added f projector that was set by agreement with VASP.", "r²SCAN can choose the wrong magnetic order, or give one to a crystal that really has none."], "caution": "Some of these results are doubtful; see the notes after them.", "structure": {"cell": {"a": 5.498, "b": 5.908, "c": 9.518, "beta": 123.13}, "sites": [["Na", "2a", 0, 0, 0], ["Nd", "4e", 0.2245, 0.0736, 0.7441], ["Ir", "2d", 0.5, 0, 0.5], ["O", "4e", 0.1493, 0.1753, 0.4468], ["O", "4e", 0.279, 0.722, 0.438], ["O", "4e", 0.3776, 0.0452, 0.2629]], "relaxed_in": "r²SCAN", "starting_structure": "a measured one from the Crystallography Open Database"}, "values": {"gap_slope_with_pressure_meV_per_GPa": -4.6, "gap_slope_with_log_volume_eV": 0.57, "least_direct_gap_slope_with_log_volume_eV": 0.57, "log_moment_slope_with_log_volume": 0.17, "hydrostatic_bulk_modulus_GPa": 125}, "ground_state": {"method": "r²SCAN", "program": "our DFT code", "energy_above_hull_meV_per_atom": 0, "band_gap_eV": 0.35, "magnetic_order_without_4f_moments": "antiferromagnetic"}, "notes_on_the_results": {"notes": ["With 1% less and more volume (steps of 0.01 in ln V), and the shape and atoms relaxed, in the same magnetic order, the pressure changes by +1.29 and −1.22 GPa, which is a bulk modulus of 125 GPa. Each 1% of volume changes a by 0.39%, b by 0.28% and c by 0.37%, and the angles too.", "The r²SCAN gap changes by −6 meV when squeezed and by +6 meV when stretched, so dE/d ln V is 0.57 eV and dE/dP is −4.6 meV per GPa.", "The gap stays direct, so the least direct gap has nearly the same slope.", "The integral of the spin density's size, which is 0.20 μB per atom, changes by −0.17% when squeezed and by +0.17% when stretched, so d ln m/d ln V is 0.17.", "A slope of under 1 eV in the volume is within the method's error, so even its sign is unsure.", "The remaining notes are on the crystal's structure and ground state.", "Without a U, the gap in r²SCAN of a compound with moments on an open d shell can be several times too narrow.", "The ground state leaves out spin–orbit coupling, which is strong on Ir, and can change or remove the moments, and with them the order and any gap.", "By the formula's charges, its Ir has four 5d electrons, and in an octahedron spin–orbit coupling usually leaves such an ion with no moment (J = 0). So the real crystal may well have no moments on Ir, and no order of them. In our tests K₂OsBr₆ and Ba₂YIrO₆ kept their moments even with the coupling, though both are really non-magnetic (Warzanowski et al., doi:10.1103/PhysRevB.108.125120, 2023; and Hammerath et al., arXiv:1707.06027, 2017)."]}, "run_times": {"this_property": ["Our DFT code, r²SCAN relaxation in a fixed cell, 9 runs (40 atoms, 84 k-points, spin-polarised): from 99 s (1 step) to 6.6 min (3 steps) on 16 vCPUs, summing to 38 min.", "Our DFT code, r²SCAN single point with band energies, 3 runs (40 atoms, 84 k-points, bands at 34 k-points, spin-polarised): 1.7 to 1.9 min each on 16 vCPUs (AMD EPYC), summing to 5.4 min.", "Together these used 12 vCPU-hours."]}}